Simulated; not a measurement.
{"formula": "CuCoPdO4", "space_group": "Imma", "property": "phonon spectrum", "method": {"name": "harmonic phonons by finite displacements in r²SCAN+U", "program": "The DFT code for the forces and phonopy 4.13 for the interpolation, with our own scripts for the force constants and sums", "known_error": "In our tests of r²SCAN on insulators without moments, the highest optical frequency at Γ, without any longitudinal shift, was typically 1.3% from the measured one (91 crystals) and the entropy at 298 K 1.2% (62), with nine in ten within about 6 and 4%, but one soft polar mode was 30% too low."}, "notes": ["The force constants are from frozen waves at 5 distinct wavevectors, on a superlattice that is at least 11 Å across.", "The LO–TO splitting is from Born charges and ε∞ found by perturbation theory with r²SCAN+U.", "The optical frequencies at Γ are without the shift of the longitudinal modes.", "The sums over the modes are given whether or not the crystal survives to each temperature, and leave out anharmonicity and thermal expansion.", "An instability between the calculated wavevectors could be missed, as could a weak one to a uniform strain.", "The Debye temperature is that of a Debye spectrum with the same mean frequency, and can lie far from the usual one, which rests on the sound waves.", "The dispersion's lines are in the reciprocal axes of the conventional cell, and run from Γ up to the wave that doubles the primitive cell. A point with * is interpolated, which is least sure for the lowest branches, and can make a real mode imaginary. At ζ = 0 the longitudinal modes have their shift for that direction.", "Wavevectors q are in the reciprocal axes of the conventional cell.", "The remaining notes are on the crystal's structure and ground state.", "r²SCAN binds monovalent Cu in oxides too weakly against divalent Cu and the metal, by about 0.1 eV for each Cu atom in our test against measurement. So it makes Cu₂O unstable against CuO and Cu, though the real one is stable.", "r²SCAN+U puts Cu's and Ag's filled d levels too high, so such a compound's gap is typically 0.8 to 1.5 eV too narrow, and can close."], "caution": "The crystal's structure or ground state is in some doubt; see the notes after the results.", "values": {"has_imaginary_modes": false, "highest_frequency_cm-1": 640, "optical_frequencies_at_gamma_cm-1": [137, 139, 141, 150, 157, 164, 186, 192, 213, 289, 314, 329, 337, 341, 433, 445, 446, 447, 449, 452, 457, 460, 468, 494, 500, 504, 513, 517, 538, 548, 549, 552, 552, 553, 595, 605, 607, 612, 627], "highest_longitudinal_frequency_at_gamma_cm-1": 629, "frequencies_at_zone_boundary_cm-1": {"q = (0, 1/2, 1/2)": [87, 94, 117, 124, 141, 145, 154, 158, 192, 198, 200, 203, 242, 264, 299, 322, 330, 406, 468, 470, 473, 475, 482, 486, 486, 496, 502, 507, 517, 520, 526, 532, 532, 538, 548, 551, 567, 571, 574, 591, 615, 635], "q = (1/2, 0, 1/2)": [88, 89, 120, 127, 142, 143, 153, 159, 170, 201, 231, 242, 246, 280, 289, 292, 314, 380, 461, 466, 473, 474, 477, 490, 495, 496, 498, 507, 511, 514, 518, 531, 532, 533, 535, 560, 573, 582, 584, 591, 598, 640], "q = (0, 0, 1)": [106, 109, 121, 136, 140, 147, 152, 164, 201, 207, 221, 227, 240, 251, 285, 291, 306, 386, 460, 467, 475, 479, 487, 490, 495, 502, 505, 506, 512, 520, 525, 529, 532, 550, 553, 562, 568, 577, 577, 586, 589, 608], "q = (1/2, 1/2, 0)": [107, 107, 132, 132, 142, 142, 155, 155, 206, 206, 213, 213, 269, 269, 270, 270, 354, 354, 463, 463, 477, 477, 488, 488, 491, 491, 517, 517, 522, 522, 526, 526, 532, 532, 566, 566, 577, 577, 582, 582, 590, 590]}, "dispersion_cm-1": {"(ζ, 0, 0)": {"ζ = 0": [0, 0, 0, 137, 139, 141, 150, 157, 164, 186, 192, 214, 289, 314, 329, 337, 341, 433, 445, 446, 447, 449, 452, 457, 460, 468, 494, 500, 504, 513, 517, 538, 549, 552, 552, 553, 579, 595, 605, 607, 612, 627], "ζ = 1/2*": [87, 92, 123, 126, 140, 146, 152, 174, 176, 191, 197, 257, 262, 278, 286, 297, 327, 361, 460, 466, 469, 477, 477, 483, 493, 498, 504, 506, 507, 514, 519, 522, 534, 540, 551, 572, 574, 579, 579, 592, 596, 629], "ζ = 1": [106, 109, 121, 136, 140, 147, 152, 164, 201, 207, 221, 227, 240, 251, 285, 291, 306, 386, 460, 467, 475, 479, 487, 490, 495, 502, 505, 506, 512, 520, 525, 529, 532, 550, 553, 562, 568, 577, 577, 586, 589, 608]}, "(0, ζ, 0)": {"ζ = 0": [0, 0, 0, 137, 139, 141, 151, 157, 164, 186, 192, 213, 289, 316, 329, 337, 341, 433, 445, 446, 447, 449, 452, 457, 460, 468, 494, 500, 504, 513, 517, 538, 548, 552, 552, 553, 595, 601, 605, 607, 613, 627], "ζ = 1/2*": [91, 92, 121, 133, 141, 143, 161, 173, 178, 187, 203, 206, 213, 298, 309, 318, 319, 400, 464, 469, 474, 475, 483, 491, 491, 492, 498, 498, 504, 531, 532, 535, 536, 541, 551, 554, 557, 569, 594, 602, 605, 620], "ζ = 1": [106, 109, 121, 136, 140, 147, 152, 164, 201, 207, 221, 227, 240, 251, 285, 291, 306, 386, 460, 467, 475, 479, 487, 490, 495, 502, 505, 506, 512, 520, 525, 529, 532, 550, 553, 562, 568, 577, 577, 586, 589, 608]}, "(0, 0, ζ)": {"ζ = 0": [0, 0, 0, 137, 139, 141, 150, 157, 164, 186, 192, 213, 289, 314, 329, 337, 341, 433, 445, 446, 447, 449, 452, 457, 460, 468, 494, 500, 505, 513, 517, 538, 548, 549, 552, 553, 582, 595, 605, 609, 612, 629], "ζ = 1/2*": [62, 67, 120, 133, 141, 141, 154, 154, 167, 191, 204, 204, 280, 287, 311, 313, 318, 405, 455, 462, 464, 466, 474, 475, 477, 487, 494, 504, 508, 516, 519, 534, 536, 544, 545, 556, 574, 584, 597, 602, 613, 618], "ζ = 1": [106, 109, 121, 136, 140, 147, 152, 164, 201, 207, 221, 227, 240, 251, 285, 291, 306, 386, 460, 467, 475, 479, 487, 490, 495, 502, 505, 506, 512, 520, 525, 529, 532, 550, 553, 562, 568, 577, 577, 586, 589, 608]}}, "density_of_states": {"bin_width_cm-1": 40, "percent_of_modes": [0, 1, 4, 11, 7, 5, 4, 5, 3, 2, 0, 11, 17, 14, 11, 4]}, "mean_frequency_cm-1": 388, "mean_frequency_by_element_cm-1": {"Cu": 146, "Co": 337, "Pd": 262, "O": 494}, "debye_temperature_of_the_mean_frequency_K": 745, "widest_gap_cm-1": 12, "branch_groups": [{"branches": 18, "range_cm-1": [0, 433], "kinetic_energy_percent": {"Cu": 33, "Pd": 28, "Co": 24, "O": 14}}, {"branches": 24, "range_cm-1": [445, 640], "kinetic_energy_percent": {"O": 89}}], "zero_point_energy_meV_per_atom": 72.2, "vibrational_free_energy_meV_per_atom": {"50 K": 72, "100 K": 71, "200 K": 64, "298 K": 50, "600 K": -27, "1000 K": -184}, "vibrational_entropy_J_per_K_mol_atoms": {"50 K": 0.8, "100 K": 3.5, "200 K": 10.2, "298 K": 16.7, "600 K": 31.3, "1000 K": 43.4}, "isochoric_heat_capacity_J_per_K_mol_atoms": {"50 K": 2.1, "100 K": 6.2, "200 K": 13.7, "298 K": 18.3, "600 K": 22.9, "1000 K": 24.2}, "isochoric_specific_heat_at_298_K_J_per_g_K": 0.438, "mean_on_site_force_constant_N_per_m": {"Cu": 89, "Co": 457, "Pd": 555, "O": 241}, "rms_displacement_along_one_axis_at_298_K_Å": {"Cu": 0.085, "Co": 0.054, "Pd": 0.053, "O": 0.067}, "rms_displacement_along_one_axis_at_0_K_Å": {"Cu": 0.045, "Co": 0.033, "Pd": 0.029, "O": 0.049}, "rms_displacement_by_axis_at_298_K_Å": {"Cu": {"a": 0.085, "b": 0.085, "c": 0.084}, "Co": {"a": 0.053, "b": 0.055, "c": 0.054}, "Pd": {"a": 0.055, "b": 0.051, "c": 0.053}, "O": {"a": 0.067, "b": 0.067, "c": 0.067}}}, "structure": {"cell": {"a": 5.743, "b": 5.998, "c": 8.312}, "sites": [["Cu", "4e", 0, 0.25, 0.6337], ["Co", "4c", 0.25, 0.25, 0.25], ["Pd", "4a", 0, 0, 0], ["O", "8h", 0, 0.0351, 0.2432], ["O", "8i", 0.2364, 0.25, 0.0185]], "relaxed_in": "r²SCAN+U (U = 2.3 eV on Co)", "starting_structure": "a calculated one from the Alexandria database"}, "ground_state": {"method": "r²SCAN+U", "program": "dft", "energy_above_hull_meV_per_atom": 36, "magnetic_order": "none"}, "notes_on_the_results": {"notes": ["The zone's boundary is listed only where a wave doubles the cell. The softest mode there has 31% of its kinetic energy on Cu, 28% on Pd, 21% on Co and 20% on O, and moves the atoms mostly along a.", "The remaining notes are on the crystal's structure and ground state.", "One compound that might be among its lowest competing phases, Cu₅Co₁₉O₃₂ (structure by analogy, space group R3m, with 56 atoms in its primitive cell), went uncalculated, so the energy above the hull may be too low."]}, "run_times": {"this_property": ["r²SCAN+U single point (14 atoms, 384 k-points): 55 s on 4 vCPUs (Intel Xeon).", "r²SCAN+U single point, 64 runs: from 15 s (14 atoms, 384 k-points) to 2.6 min (28 atoms, 192 k-points) on 16 vCPUs, summing to 72 min.", "r²SCAN+U DFPT permittivity and Born charges with their ground state (14 atoms, 300 k-points, further k-points of its own for the field's response): 78 s on 16 vCPUs (Intel Xeon).", "phonopy, phonon spectrum and thermal properties from given force constants (14 atoms): 5 s on 4 vCPUs (AMD EPYC).", "phonopy, phonon density of states from given force constants (14 atoms): 3 s on 4 vCPUs (AMD EPYC).", "phonopy, phonon dispersion from given force constants (14 atoms): 1 s on 4 vCPUs (AMD EPYC).", "Together these used 20 vCPU-hours."]}}